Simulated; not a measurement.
{"formula": "ScNiSb", "space_group": "F-43m", "property": "effective masses", "method": {"name": "r²SCAN without spin–orbit coupling or phonons, as the bare bands' conductivity masses, averaged over each edge's carriers at 300 K", "program": "The DFT code and BoltzTraP2 26.3.1", "known_error": "We have no test on the edges of a gap that may lie between d levels, whose masses depend strongly on the functional."}, "notes": ["The distance to the next band is the least at one k-point, among the states within 0.1 eV of the edge.", "Spin–orbit coupling on its heavy atoms can change the masses markedly.", "Spin–orbit coupling splits a degenerate valence top, and in our tests on nine cubic crystals made the holes' density-of-states mass 1.8 times lighter."], "caution": "The crystal's structure or ground state is in some doubt; see the notes after the results.", "structure": {"cell": {"a": 6.077}, "sites": [["Sc", "4a", 0, 0, 0], ["Ni", "4c", 0.25, 0.25, 0.25], ["Sb", "4b", 0.5, 0.5, 0.5]], "relaxed_in": "r²SCAN", "starting_structure": "a calculated one from the Materials Project"}, "values": {"electron_mass_mₑ": 0.77, "electron_density_of_states_mass_mₑ": 2.6, "effective_density_of_conduction_states_at_300_K_per_cm3": 1.1e+20, "conduction_bottom_at": "X", "distance_to_the_next_conduction_band_eV": 1.49, "hole_mass_mₑ": 0.42, "hole_density_of_states_mass_mₑ": 1.4, "effective_density_of_valence_states_at_300_K_per_cm3": 4e+19, "valence_top_at": "Γ", "distance_to_the_next_valence_band_eV": 0.0}, "ground_state": {"method": "r²SCAN", "program": "dft", "energy_above_hull_meV_per_atom": 0, "magnetic_order": "none"}, "notes_on_the_results": {"notes": ["Three bands meet at the valence top.", "The remaining notes are on the crystal's structure and ground state.", "Without spin–orbit coupling, a narrow gap in r²SCAN of a compound of Sb, Te, Hg or Tl can be too wide as well as too narrow."]}, "run_times": {"this_property": ["r²SCAN single point with band energies, 7 runs (3 atoms, 7×7×7 k-mesh): from 2 s (bands at 1 k-point) to 15 s (bands at 320 k-points) on 4 vCPUs, summing to 46 s.", "BoltzTraP2, band interpolation and Boltzmann transport (3 atoms, 4 bands, 548 irreducible k-points): 34 s on 4 vCPUs (Intel Xeon).", "Together these used 5.3 vCPU-minutes."]}}